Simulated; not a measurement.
{"formula": "YCu4Al2", "space_group": "I4/mmm", "property": "relaxed structure and formation energy", "method": {"name": "r²SCAN", "program": "dft", "known_error": "On alloys and other crystals with few anions or none in our tests, it missed measured formation enthalpies by 0.05 eV per atom and volumes by 1.5% on average. Its competing phases and elements may have used any of our builds. Put on one zero, their energies agreed within 0.13 meV per atom in nine of ten, but about one magnetic run in fifty ended in another state."}, "notes": ["A learned potential took the relaxation's first steps, and DFT finished it. No distortion of lower symmetry was looked for, except any that an order of spins or orbitals brings, so the crystal may be unstable against one.", "The hull is built from a list of measured and predicted phases of these elements, in the same method. Most of those were relaxed by a learned potential and then loosely by DFT, which in a few left the potential's cell as it was.", "In our tests the cohesive energies of 22 transition metals missed by 0.4 eV per atom on average, and a compound carries its elements' errors in proportion.", "The states at the Fermi level are averaged over about 0.1 eV.", "The formation energy is relative to hcp Y (ferromagnetic in r²SCAN, unlike the real metal; the moments lower that metal by about 40 meV per Y atom), fcc Cu and fcc Al.", "Our list of phases has no other structure of this formula, so none was compared."], "values": {"formation_energy_eV_per_atom": -0.368, "energy_above_hull_meV_per_atom": 19, "cohesive_energy_eV_per_atom": 4.21, "band_gap_eV": 0.0, "states_at_fermi_level_per_eV_per_atom": 0.37, "unenhanced_sommerfeld_coefficient_mJ_per_K2_per_mol_of_atoms": 0.87, "density_g_per_cm3": 6.4, "volume_Å3_per_atom": 14.73, "magnetic_order": "none", "dimensions_of_bonding": 3, "is_polar": false, "nearest_neighbours_Å": {"Cu–Cu": 2.42, "Al–Al": 2.55, "Y–Cu": 2.78}, "neighbours": {"Y": "12 Cu (4 at 2.78 and 8 at 3.07 Å)", "Cu": "4 Cu (2 at 2.42 and 2 at 2.77 Å), 4 Al at 2.64 Å and 3 Y (1 at 2.78 and 2 at 3.07 Å)", "Al": "2 Al at 2.55 Å and 8 Cu at 2.64 Å"}, "shortest_distances_of_other_pairs_Å": {"Y–Al": 3.42}, "lowest_mixture_of_other_formulas": [{"formula": "Y2Cu7Al3", "space_group": "P2/m", "share_of_atoms": 0.571, "formation_energy_eV_per_atom": -0.389, "structure_is_by_analogy": true}, {"formula": "YCu6Al5", "space_group": "Fddd", "share_of_atoms": 0.286, "formation_energy_eV_per_atom": -0.411, "structure_is_by_analogy": true}, {"formula": "YCu4Al", "space_group": "Cmmm", "share_of_atoms": 0.143, "formation_energy_eV_per_atom": -0.332, "structure_is_by_analogy": true}], "energy_above_that_mixture_meV_per_atom": 19}, "structure": {"cell": {"a": 6.353, "c": 5.108}, "sites": [["Y", "2a", 0, 0, 0], ["Cu", "8h", 0.3098, 0.3098, 0], ["Al", "4d", 0, 0.5, 0.25]], "relaxed_in": "r²SCAN", "before_relaxation": {"source": "a calculated one from the Alexandria database", "space_group": "I4/mmm", "cell": {"a": 6.42, "c": 5.139}, "sites": [["Y", "2a", 0, 0, 0], ["Cu", "8h", 0.3092, 0.3092, 0], ["Al", "4d", 0, 0.5, 0.25]]}}, "notes_on_the_results": {"notes": ["The relaxed crystal is itself among the listed phases, one from Alexandria.", "No lower state came from starting with parallel spins."]}, "run_times": {"relaxation_and_ground_state": ["The learned potential PET-MAD, first guess at the structure, which DFT may not use (7 atoms): 15 s on 4 vCPUs (AMD EPYC).", "r²SCAN single point, 5 runs (7 atoms): from 6 s (7×7×7 k-mesh, spin-polarised, light settings) to 13 s (864 k-points) on 4 vCPUs, summing to 43 s.", "r²SCAN relaxation (7 atoms, 360 k-points, 5 steps): 12 s on 4 vCPUs (Intel Xeon Platinum 8223CL).", "r²SCAN single point with band energies (7 atoms, 8×8×8 k-mesh, bands at 216 k-points): 13 s on 4 vCPUs (Intel Xeon 6975P-C).", "Together these used 5.5 vCPU-minutes."]}}